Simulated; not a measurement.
{"series": "Guests making the same hops into vacancies of amorphous Ta₄N₅, in which only the guest changes", "guest": "Pt", "host": "amorphous Ta₄N₅", "what": "One Pt atom on a site of Ta, hopping into a vacancy of that site's element beside it. A real glass needn't diffuse by vacancies, which can close up, above all when it's warm.", "method": "Plane-wave PAW DFT in our DFT code, in neutral cells at the host's own lattice, with a Gaussian smearing of 0.1 eV and no vibrational terms. r²SCAN relaxed the atoms to about 0.025 eV/Å, and ran climbing-image elastic bands to 0.06, at the one k-point (¼, ¼, ¼) and without the program's default test that a top has only one unstable direction. Its energies are single points with a search for lower electronic states, on a shifted 2×2×2 mesh, with a smooth cutoff centred on 570 eV, and are extrapolated to no smearing. PBEsol and RPBE have the same structures, scaled to the host's volume in that functional, with no relaxation or search of their own, so a very low barrier can come out negative. They start from r²SCAN's state, or for a foreign guest from V to Ni afresh, with a moment on it.", "search": "The learned potential PET-MAD-S 1.6 tried 24 random vacancies, each with up to three of its nearest like atoms. 24 stayed open at both ends of a hop with a barrier, and each took its easiest such hop. r²SCAN ran 12 of them for the host's own atom, and these are among those that it confirmed. So they aren't a fair sample of all its sites, and probably favour that atom over a guest. A guest starts from that atom's band. The potential also relaxed three bowed paths for it, and r²SCAN ran the lowest that went another way, if that was about as low. Other neighbours' hops, and the vacancy's way back round the guest, weren't tried.", "definitions": "The substitution energy is that of exchanging a host atom for the guest, with both elements as reservoirs. It and the binding count from any lower state to which the host relaxed once its atom was put back (host_settled_by_eV). A vacancy's formation energy is against its own element too. The binding is positive where the guest makes the vacancy cheaper to form. The barrier is the path's top over its start. The activation over the host's own atom is the guest's barrier, less that atom's on the same hop and less the binding. An element's reference is its crystal, relaxed in each functional: face-centred cubic Pt; body-centred cubic Ta. A rate is (kT/h) exp(−barrier/kT), with that prefactor assumed, for a guest that is already at the start. It ignores the hop back, and so is no rate of diffusion. Neighbours lie within 0.45 Å of the sum of the two covalent radii. Charges and volumes are Bader's, and are null where the program warned of unstable basins at or beside the guest, and for Be, whose charges proved erratic. Moments are Hirshfeld's, and in a host that is otherwise no magnet a small one on the cell alone may be an artefact. atoms_near lists those within 3.6 Å of the guest, by their x, y and z from it in Å. band is at the one k-point, and gives each image's distance of the guest from its start in Å, and its energy in eV. Of the other bands, an unfinished one was usually stopped as too high, so its top is no saddle, and one to no well ends under 0.05 eV below its top. band's_warnings are the program's own codes. estimated_change_at_a_relaxed_volume_eV comes from the pressures and the bulk modulus, and isn't included in any value.", "lab_check": "This sort of host hasn't been checked. In metallic glasses, changes between guests in the main method's mean activation over the host's own atom missed those in measured activation energies of diffusion by 105% of their size.", "known_errors": "Sites differ, and one guest's barriers in one host scatter by a median 60% of their mean. A missed path leaves a barrier too high. Twice as many bowed paths from another seed moved 48 barriers by a mean of 0.000 eV (0.0% of their mean size). Going from the one k-point to the mesh moved 1309 barriers of voids and vacancies by a mean of 0.05 eV (5% of their mean size), and a 3×3×3 mesh then moved 16 voids' barriers by a mean of 0.02 eV (1% of their mean size). VASP's r²SCAN, on the same structures, differed from 23 barriers by a mean of 0.005 eV (0.5% of their mean size). The test of a top's order left 13 voids' barriers unchanged, 12 of them in metallic glasses. Three more, in trial cells of nitrides, gave no comparison, as the repeat found a lower start. No larger cell was tried.", "the_host": {"cells": "3 periodic cells with no surface, chosen from four or five for a low energy and no strong Bragg peak, though so small a cell can be partly ordered or demixed. Learned potentials quenched them from the melt (NEP89, under 1 GPa, at about 600 K/ps), with springs to keep hot anions from pairing. The learned PET-MAD-S 1.6 annealed each briefly and kept whichever of 330 or more local disturbances, swaps of unlike atoms among them, lowered it, and r²SCAN relaxed it to about zero stress. Such a glass can still settle further, and a deposited film can be more porous, less pure or crystalline.", "atoms_in_a_cell": {"N": 65, "Ta": 52}, "in_r²SCAN_without_spin": {"density_g_cm3": 12.26, "one_cell's_rough_bulk_modulus_GPa": 240, "states_at_the_Fermi_level_per_eV_and_atom": 0.22, "mean_Bader_charges_e": {"N": -1.66, "Ta": 2.08}}}, "over_the_hops": {"on_Ta_sites": {"substitution_energy_eV": {"count": 4, "mean": {"r²SCAN": 2.08, "PBEsol": 2.47, "RPBE": 1.96}, "r²SCAN's_range": [1.33, 2.96], "r²SCAN's_standard_error": 0.43, "methods'_agreement_beyond_0.05_eV": {"on_each_member's_sign": {"agree": 4, "disagree": 0}, "on_each_pair's_order": {"agree": 5, "disagree": 0, "too_close_to_tell": 1}}}, "activation_over_the_host's_own_atom_eV": {"count": 1, "mean": {"r²SCAN": 1.1, "PBEsol": 1.14, "RPBE": 0.81}, "methods'_agreement_beyond_0.05_eV": {"on_each_member's_sign": {"agree": 1, "disagree": 0}}}}}, "hops": [{"hop": 1, "cell": 1, "between_sites_of": "Ta", "no_binding": "The guest's places with and without the vacancy are 1.6 Å apart, so the difference between two sites might count as binding.", "doubts": ["Some of these results are doubtful; see the notes after them."], "substitution_energy_eV": {"r²SCAN": 2.96, "PBEsol": 3.49, "RPBE": 2.84}, "barrier_of_the_host's_own_atom_eV": {"r²SCAN": 1.34, "PBEsol": 1.49, "RPBE": 1.34}, "vacancy's_formation_energy_with_no_guest_eV": {"PBEsol": 1.95, "RPBE": 0.97}, "in_r²SCAN": {"with_no_vacancy": {"distance_from_the_site_Å": 0.9, "neighbours": {"N": {"count": 2, "shortest_Å": 2.08, "mean_Å": 2.08}, "Ta": {"count": 5, "shortest_Å": 2.73, "mean_Å": 2.83}}, "charge_e": -0.15, "volume_Å³": 19.4, "moment_μB": 0.0}, "at_the_start": {"neighbours": {"N": {"count": 4, "shortest_Å": 1.99, "mean_Å": 2.07}, "Ta": {"count": 5, "shortest_Å": 2.91, "mean_Å": 3.17}}, "charge_e": 0.61, "volume_Å³": 18.1, "moment_μB": 0.0, "atoms_near": "N -0.62 1.41 -1.26; N 0.49 -1.39 1.43; N 0.88 1.51 1.12; N -0.38 -1.79 -1.15; Ta 1.45 0.14 2.52; Ta 1.22 -2.65 0.03; Ta -1.38 -1.47 2.39; N 2.55 -1.49 -1.28; N 2.39 1.51 -1.55; N -2.72 -0.22 1.95; Ta -1.75 1.48 2.57; N -1.75 2.79 1.09; Ta 0.77 2.85 -1.83; N -0.43 -0.08 3.48; Ta 2.71 2.31 0.38; N -3.17 -1.66 -0.26"}, "at_the_top": {"neighbours": {"N": {"count": 4, "shortest_Å": 1.99, "mean_Å": 2.1}, "Ta": {"count": 3, "shortest_Å": 2.75, "mean_Å": 2.95}}, "charge_e": 0.57, "volume_Å³": 18.3, "moment_μB": 0.0}, "moving_most_across_the_top": "N, 4.8 Å from the guest", "at_the_end": {"neighbours": {"N": {"count": 3, "shortest_Å": 1.96, "mean_Å": 2.09}, "Ta": {"count": 6, "shortest_Å": 2.77, "mean_Å": 3.04}}, "charge_e": 0.15, "volume_Å³": 19.4, "moment_μB": 0.0}, "jump_Å": 1.03, "neighbours_left_behind": 4, "other_atoms_that_moved_over_1_Å": ["N 1.1"], "band": [[0.0, 0.0], [0.0, 0.11], [0.1, 0.2], [0.1, 0.17], [0.2, 0.16], [0.4, -0.2], [0.5, 0.06], [1.0, -0.08]], "band's_warnings": ["neb_end_point"], "moved_with_spin": false, "rise_in_the_cell's_pressure_from_start_to_top_GPa": -0.25, "estimated_change_at_a_relaxed_volume_eV": {"barrier": 0.0}}, "notes_on_the_results": {"doubts": ["The motion across the top is chiefly that of other atoms, so the barrier of the hopping atom's own step may differ."]}}, {"hop": 2, "cell": 1, "between_sites_of": "Ta", "left_the_site": "With no vacancy beside it, the guest slid 1.0 Å off the site.", "no_binding": "The guest's places with and without the vacancy are 1.6 Å apart, so the difference between two sites might count as binding.", "substitution_energy_eV": {"r²SCAN": 1.37, "PBEsol": 1.97, "RPBE": 1.3}, "barrier_of_the_host's_own_atom_eV": {"r²SCAN": 0.24, "PBEsol": 0.23, "RPBE": 0.36}, "vacancy's_formation_energy_with_no_guest_eV": {"r²SCAN": 3.36, "PBEsol": 3.97, "RPBE": 2.84}, "host_settled_by_eV": {"r²SCAN": 0.04}, "in_r²SCAN": {"with_no_vacancy": {"distance_from_the_site_Å": 1.0, "neighbours": {"N": {"count": 2, "shortest_Å": 2.12, "mean_Å": 2.17}, "Ta": {"count": 6, "shortest_Å": 2.51, "mean_Å": 2.83}}, "charge_e": -0.84, "volume_Å³": 21.7, "moment_μB": 0.0}, "at_the_start": {"neighbours": {"N": {"count": 3, "shortest_Å": 2.05, "mean_Å": 2.17}, "Ta": {"count": 5, "shortest_Å": 2.59, "mean_Å": 3.15}}, "charge_e": 0.02, "volume_Å³": 21.4, "moment_μB": 0.0}, "at_the_top": {"neighbours": {"N": {"count": 3, "shortest_Å": 1.95, "mean_Å": 2.0}, "Ta": {"count": 4, "shortest_Å": 2.89, "mean_Å": 3.16}}, "charge_e": 0.54, "volume_Å³": 19.9, "moment_μB": 0.0, "atoms_near": "N -0.53 1.26 1.39; N 0.00 -2.00 0.17; N 0.84 -0.34 -1.84; N 2.70 0.11 0.41; Ta -0.31 -2.12 -1.95; Ta -0.24 0.01 3.00; N -2.15 1.56 -1.44; N 1.59 2.63 -0.23; Ta 1.00 2.62 1.64; Ta -1.85 -2.78 1.01; N -1.52 -1.62 2.70; N -2.08 -2.64 -1.06; N 1.34 -1.49 2.94"}, "moving_most_across_the_top": "the guest", "at_the_end": {"neighbours": {"N": {"count": 4, "shortest_Å": 1.96, "mean_Å": 2.16}, "Ta": {"count": 5, "shortest_Å": 2.67, "mean_Å": 2.95}}, "charge_e": 0.23, "volume_Å³": 17.5, "moment_μB": 0.0}, "jump_Å": 2.64, "neighbours_left_behind": 6, "other_atoms_that_moved_over_1_Å": [], "band": [[0.0, 0.0], [0.0, -0.01], [0.4, 0.18], [1.3, 0.47], [0.3, 0.14], [0.1, 0.01], [0.9, 0.73], [1.7, 1.09], [1.9, 1.3], [2.3, 1.57], [2.6, 1.0]], "other_bands'_tops_eV": ["1.57"], "moved_with_spin": false, "rise_in_the_cell's_pressure_from_start_to_top_GPa": 0.98, "estimated_change_at_a_relaxed_volume_eV": {"barrier": -0.02}}}, {"hop": 3, "cell": 3, "between_sites_of": "Ta", "doubts": ["Some of these results are doubtful; see the notes after them."], "substitution_energy_eV": {"r²SCAN": 2.64, "PBEsol": 2.77, "RPBE": 2.5}, "activation_over_the_host's_own_atom_eV": {"r²SCAN": 1.1, "PBEsol": 1.14, "RPBE": 0.81}, "barrier_of_the_host's_own_atom_eV": {"r²SCAN": 0.69, "PBEsol": 0.67, "RPBE": 0.8}, "vacancy's_formation_energy_with_no_guest_eV": {"r²SCAN": 1.89, "PBEsol": 2.37, "RPBE": 1.44}, "in_r²SCAN": {"with_no_vacancy": {"distance_from_the_site_Å": 0.4, "neighbours": {"N": {"count": 3, "shortest_Å": 2.06, "mean_Å": 2.16}, "Ta": {"count": 7, "shortest_Å": 2.61, "mean_Å": 3.0}}, "charge_e": -0.17, "volume_Å³": 19.1, "moment_μB": 0.0}, "at_the_start": {"neighbours": {"N": {"count": 2, "shortest_Å": 1.99, "mean_Å": 2.07}, "Ta": {"count": 6, "shortest_Å": 2.55, "mean_Å": 3.03}}, "charge_e": -0.09, "volume_Å³": 20.5, "moment_μB": 0.0, "atoms_near": "N 0.11 1.59 1.19; N -0.74 -2.01 -0.19; Ta -2.32 -0.94 0.48; N 1.46 1.02 -1.84; Ta 0.57 -2.28 1.37; N 1.83 -0.82 1.96; Ta 0.58 0.44 2.88; Ta -2.72 1.67 -0.43; Ta 1.99 -0.85 -2.40; N -2.67 0.92 1.60; N -1.54 2.16 -1.98; Ta -0.02 1.44 -3.17; N 3.24 -1.10 -0.85"}, "at_the_top": {"neighbours": {"N": {"count": 3, "shortest_Å": 2.03, "mean_Å": 2.08}, "Ta": {"count": 6, "shortest_Å": 2.71, "mean_Å": 3.13}}, "charge_e": 0.23, "volume_Å³": 19.7, "moment_μB": 0.0, "atoms_near": "N 0.49 0.63 -1.86; N 0.81 -0.84 1.72; N -0.79 1.59 1.17; Ta -0.38 -2.36 1.28; N -1.68 -2.18 -0.24; Ta -0.21 0.39 2.79; N 1.90 2.21 0.14; N 2.51 -1.19 -1.09; Ta 1.16 -1.04 -2.57; Ta -3.07 -0.99 0.35; Ta 0.53 3.02 1.63; Ta -0.81 1.24 -3.18; N -2.28 1.96 -1.94"}, "moving_most_across_the_top": "the guest", "at_the_end": {"neighbours": {"N": {"count": 4, "shortest_Å": 2.06, "mean_Å": 2.09}, "Ta": {"count": 4, "shortest_Å": 2.75, "mean_Å": 3.0}}, "charge_e": 0.67, "volume_Å³": 16.9, "moment_μB": 0.0}, "jump_Å": 1.59, "neighbours_left_behind": 4, "other_atoms_that_moved_over_1_Å": [], "band": [[0.0, 0.0], [0.1, 0.33], [0.1, 0.85], [0.1, 1.66], [0.9, 2.23], [1.4, 1.76], [1.6, 1.53]], "moved_with_spin": false, "rise_in_the_cell's_pressure_from_start_to_top_GPa": 0.04, "estimated_change_at_a_relaxed_volume_eV": {"barrier": 0.0}}, "notes_on_the_results": {"doubts": ["At the start, a host atom lies over 1 Å from its place in the hop of the host's own atom."]}}, {"hop": 4, "cell": 3, "between_sites_of": "Ta", "left_the_site": "With no vacancy beside it, the guest slid 1.2 Å off the site.", "no_binding": "The guest's places with and without the vacancy are 1.2 Å apart, so the difference between two sites might count as binding.", "doubts": ["Some of these results are doubtful; see the notes after them."], "substitution_energy_eV": {"r²SCAN": 1.33, "PBEsol": 1.65, "RPBE": 1.19}, "barrier_of_the_host's_own_atom_eV": {"r²SCAN": 1.38, "PBEsol": 1.4, "RPBE": 1.28}, "vacancy's_formation_energy_with_no_guest_eV": {"r²SCAN": 1.38, "PBEsol": 1.85, "RPBE": 1.02}, "in_r²SCAN": {"with_no_vacancy": {"distance_from_the_site_Å": 1.2, "neighbours": {"N": {"count": 2, "shortest_Å": 2.01, "mean_Å": 2.04}, "Ta": {"count": 5, "shortest_Å": 2.58, "mean_Å": 3.01}}, "charge_e": -0.06, "volume_Å³": 21.8, "moment_μB": 0.0}, "at_the_start": {"neighbours": {"N": {"count": 3, "shortest_Å": 2.06, "mean_Å": 2.28}, "Ta": {"count": 5, "shortest_Å": 2.59, "mean_Å": 2.87}}, "charge_e": -0.03, "volume_Å³": 18.8, "moment_μB": 0.0, "atoms_near": "N -1.94 0.37 -0.58; N 2.04 -0.19 1.00; N 1.08 -0.58 -2.19; N 1.77 1.78 -0.60; Ta -0.94 -0.42 -2.38; Ta -2.00 1.17 1.27; N 0.03 -1.84 2.02; Ta -1.04 -2.50 0.43; N -0.49 0.67 2.69; Ta 2.83 0.04 -1.12; N 0.49 -3.07 -0.74; Ta 1.34 -0.21 3.02; N -2.26 -2.15 -1.29; N -1.09 3.04 1.39"}, "at_the_top": {"neighbours": {"N": {"count": 4, "shortest_Å": 2.05, "mean_Å": 2.15}, "Ta": {"count": 5, "shortest_Å": 2.62, "mean_Å": 2.91}}, "charge_e": 0.27, "volume_Å³": 17.9, "moment_μB": 0.0, "atoms_near": "N 1.48 0.94 1.07; N -0.77 -0.83 1.73; N -0.43 -1.95 -0.97; N 0.24 0.55 -2.17; Ta -2.17 -1.45 0.28; Ta 2.15 1.17 -1.15; Ta 0.92 -1.54 -2.35; Ta -1.72 0.58 -2.37; N 2.55 -0.84 -1.45; N -2.75 1.31 -0.64; N 1.10 2.87 -0.64; N -1.13 1.73 2.43; Ta 0.70 0.98 3.03"}, "moving_most_across_the_top": "the guest", "at_the_end": {"neighbours": {"N": {"count": 2, "shortest_Å": 2.02, "mean_Å": 2.04}, "Ta": {"count": 7, "shortest_Å": 2.68, "mean_Å": 3.09}}, "charge_e": -0.1, "volume_Å³": 20.3, "moment_μB": 0.0}, "jump_Å": 4.29, "neighbours_left_behind": 7, "other_atoms_that_moved_over_1_Å": [], "band": [[0.0, 0.0], [0.4, 0.86], [1.3, 1.11], [1.9, 0.67], [2.6, 0.43], [3.8, -0.87], [4.2, -0.53], [4.3, -1.31]], "other_bands'_tops_eV": ["1.11"], "moved_with_spin": false, "rise_in_the_cell's_pressure_from_start_to_top_GPa": 0.83, "estimated_change_at_a_relaxed_volume_eV": {"barrier": -0.03}}, "notes_on_the_results": {"doubts": ["At the end, the guest lies over 1 Å from its place in the hop of the host's own atom."]}}], "run_times": ["r²SCAN relaxations and elastic bands in our DFT code, for a hop into a vacancy, 7 runs (116 atoms): 47 to 148 s each on one H200.", "searches for lower electronic states, and single points in r²SCAN, PBEsol and RPBE, in our DFT code, 16 runs (116 to 117 atoms): 44 to 179 s each on one H200.", "a search for paths on the learned potential PET-MAD-S 1.6, 4 runs (116 atoms): 103 to 1,169 s each on 4 vCPUs (AMD EPYC).", "r²SCAN relaxations and elastic bands in our DFT code, for a hop into a vacancy (116 atoms): 1,613 s on 16 vCPUs (AMD EPYC).", "r²SCAN relaxations in our DFT code, of a guest on the host's site, 4 runs (117 atoms): 610 to 856 s each on 8 vCPUs (AMD EPYC, Intel Xeon).", "r²SCAN relaxation of an element's crystal in our DFT code, 2 runs (1 atoms): 10 to 21 s each on 8 vCPUs (AMD EPYC).", "PBEsol relaxation of an element's crystal in our DFT code, 2 runs (1 atoms): 7 to 16 s each on 8 vCPUs (AMD EPYC).", "RPBE relaxation of an element's crystal in our DFT code, 2 runs (1 atoms): 7 to 20 s each on 8 vCPUs (AMD EPYC)."]}